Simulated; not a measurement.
{"formula": "CuNi2(PO4)2", "space_group": "P2_1/c", "property": "band gap", "method": {"name": "HSE06, without phonons or spin–orbit coupling", "program": "dft", "known_error": "In our tests on 44 magnetic insulators of 3d metals, HSE06 missed the measured gap, mostly an edge of absorption, by 0.7 eV on average, and was usually too wide."}, "notes": ["The least direct gap is taken within one spin.", "HSE06's band edges were sought on its k-mesh, at points where the ground state's bands lie at or near their edges, and where its own levels pointed to a narrower gap. So a place that symmetry doesn't fix is usually taken from those bands, and is only rough.", "Excitations within a partly filled d shell can absorb light far below this gap.", "Coordinates of k are in the reciprocal axes of the conventional cell.", "The remaining notes are on the crystal's structure and ground state.", "r²SCAN+U can choose the wrong magnetic order, or give one to a crystal that really has none."], "structure": {"cell": {"a": 4.669, "b": 9.453, "c": 7.889, "beta": 125.62}, "sites": [["Cu", "2a", 0, 0, 0], ["Ni", "4e", 0.1762, 0.1246, 0.6489], ["P", "4e", 0.3415, 0.6776, 0.3503], ["O", "4e", 0.0826, 0.584, 0.1599], ["O", "4e", 0.2196, 0.6699, 0.8258], ["O", "4e", 0.2962, 0.1748, 0.1163], ["O", "4e", 0.3875, 0.6121, 0.5458]], "relaxed_in": "r²SCAN+U (U = 2.4 eV on Ni)", "starting_structure": "a calculated one from the Materials Project"}, "values": {"band_gap_eV": 3.92, "gap_type": "between opposite spins", "valence_top_at": "near k = (0, 0.33, 0)", "conduction_bottom_at": "near k = (0.17, 0, −0.52)", "least_direct_gap_eV": 3.95, "least_direct_gap_at": "near k = (0.2, 0, −0.67)", "sizes_of_the_largest_moments_within_atomic_spheres_μB": {"Ni": 1.72, "Cu": 0.77}}, "ground_state": {"method": "r²SCAN+U", "program": "dft", "energy_above_hull_meV_per_atom": 0, "band_gap_eV": 1.7, "magnetic_order": "ferrimagnetic"}, "notes_on_the_results": {"notes": ["The valence top is in the minority spin, and the conduction bottom in the other."]}, "run_times": {"this_property": ["HSE06 single point with band energies (26 atoms, 45 k-points, bands at 4 k-points, spin-polarised): 8.1 min on 16 vCPUs (AMD EPYC)."]}}